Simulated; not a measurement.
{"formula": "HoGaO3", "space_group": "Pnma", "property": "lattice thermal conductivity", "of": {"temperature_K": 300}, "method": {"name": "the phonons' Boltzmann equation with three-phonon, four-phonon and isotope scattering, and wave-like tunnelling between branches, on forces from r²SCAN", "program": "Our DFT code, phono3py 4.13 and FourPhonon 1.3, with our own scripts for the force constants", "known_error": "In our test of r²SCAN near 300 K on 44 crystals that are bonded in three dimensions, it lay typically 13% above single crystals' measured values and 50% above polycrystals', and one in ten was off by a factor of 2."}, "notes": ["The crystal is taken as perfectly ordered, and any mixing of its elements on one kind of site, as in a solid solution, would usually lower the conductivity, and greatly if their masses differ widely.", "The conductivity is a mean over directions, for the perfect lattice as it is at 0 K, whether or not that survives to this temperature.", "The force constants were fitted to the forces in 70 randomly displaced supercells, with Born charges found by perturbation theory in our DFT code with r²SCAN.", "The strongest bonds set the cubic forces' share, which says little of a loosely held atom.", "The carriers' medians are weighted by the heat that each mode carries, and that of the free path needn't be the product of the other two. These medians follow whichever modes still carry the heat, so more scattering can raise them.", "Branches are counted from the lowest at each wavevector.", "The phonons' mesh has 315 wavevectors, and a listed mode's share of the heat is that of all its equivalent wavevectors together. The modes nearest Γ also stand for the longer waves that the mesh misses, so their shares, and those of the lowest frequencies, depend on the mesh.", "Tunnelling between branches is in the conductivity, and is left out of the shares of the heat and of the medians.", "The 4f levels of Ho, which scatter phonons and hold heat in a real crystal, are left out.", "Wavevectors q are in the reciprocal axes of the conventional cell.", "Our tests of these vibrations against measurement had no crystal with a partly filled 4f shell in the core.", "The remaining notes are on the crystal's structure and ground state.", "Ho is calculated as trivalent, with its 4f electrons held in the core, so their moment and levels are left out. Its PAW file is pslibrary's, regenerated with an added f projector that was set by agreement with VASP.", "The gap in r²SCAN is usually too narrow, but the 4f levels that are left out, above all Pr's and Tb's, can really lie inside a wide gap, and make the real one narrower still."], "caution": "The crystal's structure or ground state is in some doubt; see the notes after the results.", "values": {"conductivity_W_per_m_K": 7.0, "conductivity_by_axis_W_per_m_K": {"a": 6.7, "b": 7.0, "c": 7.2}, "isotopically_pure_conductivity_W_per_m_K": 7.0, "conductivity_in_100_nm_grains_W_per_m_K": 4.5, "conductivity_by_axis_within_one_100_nm_grain_W_per_m_K": {"a": 4.3, "b": 4.7, "c": 4.4}, "frequency_below_which_heat_is_carried_in_100_nm_grains_cm-1": {"50%": 80, "90%": 294}, "percent_of_heat_by_the_lowest_three_branches_in_100_nm_grains": 56, "lattice_thermal_diffusivity_mm2_per_s": 2.3, "isochoric_heat_capacity_MJ_per_m3_K": 2.99, "heat_carriers": {"median_free_path_nm": 50, "median_speed_km_per_s": 2.9, "median_lifetime_ps": 16, "percent_of_heat_capacity_that_carries_half_the_heat": 0.55}, "frequency_below_which_heat_is_carried_cm-1": {"50%": 65, "90%": 221}, "percent_of_heat_by_frequency_cm-1": {"0 to 50": 33, "50 to 100": 42, "100 to 150": 7, "150 to 200": 4, "200 to 250": 5, "250 to 300": 2, "300 to 350": 1, "350 to 400": 1, "over 400": 4}, "percent_of_heat_by_branch": {"1": 20, "2": 24, "3": 28, "4": 3, "5": 1, "6": 1, "7 to 60": 23}, "modes_that_carry_the_most_heat": [{"branch": 3, "at": "q = (0, 0, 1/9)", "equivalent_wavevectors": 2, "frequency_cm-1": 43, "speed_km_per_s": 5.9, "lifetime_ps": 72, "percent_of_heat": 7.0}, {"branch": 3, "at": "q = (1/7, 0, 0)", "equivalent_wavevectors": 2, "frequency_cm-1": 52, "speed_km_per_s": 5.6, "lifetime_ps": 35, "percent_of_heat": 4.1}, {"branch": 3, "at": "q = (0, 1/5, 1/9)", "equivalent_wavevectors": 4, "frequency_cm-1": 67, "speed_km_per_s": 5.3, "lifetime_ps": 20, "percent_of_heat": 3.4}, {"branch": 3, "at": "q = (1/7, 1/5, 0)", "equivalent_wavevectors": 4, "frequency_cm-1": 77, "speed_km_per_s": 5.4, "lifetime_ps": 17, "percent_of_heat": 3.2}, {"branch": 3, "at": "q = (0, 1/5, 0)", "equivalent_wavevectors": 2, "frequency_cm-1": 51, "speed_km_per_s": 5.3, "lifetime_ps": 28, "percent_of_heat": 3.0}, {"branch": 3, "at": "q = (1/7, 0, 1/9)", "equivalent_wavevectors": 4, "frequency_cm-1": 66, "speed_km_per_s": 5.5, "lifetime_ps": 15, "percent_of_heat": 2.7}, {"branch": 1, "at": "q = (1/7, 0, 1/9)", "equivalent_wavevectors": 4, "frequency_cm-1": 35, "speed_km_per_s": 2.9, "lifetime_ps": 52, "percent_of_heat": 2.6}, {"branch": 2, "at": "q = (1/7, 1/5, 1/9)", "equivalent_wavevectors": 8, "frequency_cm-1": 46, "speed_km_per_s": 3.0, "lifetime_ps": 27, "percent_of_heat": 2.6}], "heat_capacity_weighted_anharmonic_linewidth_percent_of_frequency": 2.2, "cubic_forces_at_classical_thermal_displacements_percent_of_harmonic": 14, "four_phonon_percent_of_heat_carrying_phonons_scattering": 7, "tunnelling_percent_of_conductivity": 7}, "structure": {"cell": {"a": 5.524, "b": 7.515, "c": 5.221}, "sites": [["Ho", "4c", 0.0694, 0.25, 0.4807], ["Ga", "4a", 0, 0, 0], ["O", "4c", 0.4635, 0.25, 0.6096], ["O", "8d", 0.1958, 0.556, 0.6939]], "relaxed_in": "r²SCAN", "starting_structure": "a calculated one from the Materials Project"}, "ground_state": {"method": "r²SCAN", "program": "our DFT code", "energy_above_hull_meV_per_atom": 27, "magnetic_order_without_4f_moments": "none"}, "notes_on_the_results": {"notes": ["The conductivity would be 8% higher without four-phonon scattering, and unchanged in the relaxation-time approximation.", "Our own correction for the longest sound waves, which phono3py's mesh samples poorly, gives 17% of the conductivity.", "The grains' walls are taken to scatter every phonon. The conductivity in grains includes 0.51 W/(m K) of tunnelling, which was calculated again with the walls' scattering added to the modes' widths. The values by axis within one grain include tunnelling.", "Tunnelling isn't calculated again for the mean values without four-phonon scattering and with one isotope of each element, but is held at 0.51 W/(m K).", "By the fitted force constants, the lowest optical mode at Γ is 86 cm⁻¹, moving the atoms mostly along b, with 82% of its kinetic energy on Ho; and the lowest mode of the waves that double the cell, at q = (0, 1/2, 0), is 70 cm⁻¹, moving the atoms mostly along c, with 68% of its kinetic energy on Ho, 19% on Ga and 13% on O. A mode can be low because its atoms are heavy, so these shares needn't show which atom is held most loosely.", "A separate calculation of its harmonic spectrum, by frozen waves, found no imaginary mode at its own wavevectors.", "The remaining notes are on the crystal's structure and ground state.", "Learned potentials relaxed some other structures of this formula and put them higher, and DFT didn't calculate them, so one may still be lower."]}, "run_times": {"this_property": ["Drawing of randomly displaced supercells: 3 s on 4 vCPUs (AMD EPYC).", "Our DFT code, r²SCAN single point, 43 runs: from 14 s (60 atoms, 2×2×2 k-mesh) to 71 s (100 atoms, 4 k-points) on 4 vCPUs, summing to 24 min.", "Our DFT code, r²SCAN single point, 31 runs: from 7 s (60 atoms, 2×2×2 k-mesh) to 23 s (100 atoms, 6 k-points) on 16 vCPUs, summing to 6.9 min.", "Our DFT code, r²SCAN DFPT permittivity and Born charges with their ground state (20 atoms, 54 k-points, 96-point k-mesh for the field's response in a reduced basis): 2.0 min on 16 vCPUs (AMD EPYC).", "phono3py and FourPhonon, phonon Boltzmann transport with three-phonon scattering and randomly sampled four-phonon processes, after a fit of force constants to given forces (20 atoms, 315 three-phonon q-points): 4.5 min on 16 vCPUs (AMD EPYC).", "Together these used 5.2 vCPU-hours."]}}